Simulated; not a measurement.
{"step": "CH3CH2CH2* → CH3CHCH2* + H*", "face": "CoSi₂(110)", "about": "Part of a network of reactions for the thermal atomic layer deposition of CoSi2 on itself. The slab was cut from the crystal at rev-vdW-DF2's lattice (a = 5.349 Å), and is 7.6 Å thick, with its lowest 60% of atoms held and Co and Si outermost. In rev-vdW-DF2 its surface energy is 16% above that of the lowest face that was tried, (111), at chemical potentials midway between those of the film's equilibria with its two neighbouring solids. In rev-vdW-DF2's tests of this slab with Cl, CO and an adatom, a finer k-mesh than the energies' moved an energy of adsorption by up to 0.03 eV (1.8%), a wider cell (where the site was the same) by 0.02 eV (1.3%), and more held layers by 0.03 eV (1.8%), where the percentages are of those energies' mean size.", "method": "Plane-wave PAW DFT in our DFT code. rev-vdW-DF2 made the structures and vibrations, from starts that learned potentials proposed, and r²SCAN+rVV10, optB88-vdW and RPBE are single points on those structures. optB88-vdW is close kin to rev-vdW-DF2, so their agreement shows little, and RPBE has no dispersion, so it binds large fragments too weakly. A star marks what is adsorbed. Each fragment is alone in its cell on a clean face, where a film that grows is crowded and rough. Energies are electronic, with no zero-point energy unless they say so. The slab is Co30Si60, with its lowest 54 atoms held, in a cell of 1.21 nm² by 25 Å, with a dipole correction. Its k-mesh is 2×2 shifted for structures and 3×3 shifted for energies, which are extrapolated from a Gaussian smearing of 0.2 eV. Each energy had a search for lower electronic states. rev-vdW-DF2's also tested for a magnet, and the other methods have spin only where it found one. Wavenumbers are with the slab held still, so by the reduced mass the stretch of a bond to one of its atoms is too low, by up to about half where that atom is much the lighter. Reactants and products are each at their lowest found, and apart, from runs that aren't among those timed here. Atoms count as bonded within 1.22 times the sum of their covalent radii plus 0.1 Å, and hollows of different stacking aren't told apart.", "search": "The learned potential PET-MAD began 18 scans and 40 guesses with the bonds half made, and refined the lowest, which it also tried at 24 other places. Another learned potential climbed from 32 copies of the lowest tops. DFT tried 4 of the lowest paths, and a lower one may exist. Moves between sites and conformers are taken to be faster than the step. One calculator jumped between all these structures, which is the likely cause of any warning on its trajectory's energy.", "known_errors": ["Against 15 barriers of small molecules on Ru, Rh, Ir and NiAl, derived from measurements (three are those of functionals that match molecular beams, one of them RPBE), the mean absolute error was 0.41 eV (46% of the mean size) in rev-vdW-DF2, 0.50 (55%) in r²SCAN+rVV10, 0.35 (39%) in optB88-vdW and 0.16 (18%) in RPBE. On average rev-vdW-DF2 put the 7 from the gas 0.56 eV (77%) too low, the 5 splittings on the surface 0.29 eV (31%) too low and the 3 recombinations 0.28 eV (22%) too high. In rev-vdW-DF2, 29 differences between them of over 0.2 eV (0.87 on average) were 58% off, and 86% had the right sign. So rev-vdW-DF2 missed our pass mark (0.2 eV and 25%, with differences under 50% off and 85% right in sign). RPBE met it. Trends between faces are barely tested. No measured case had a halogen, a precursor or a large ligand, or was on Mo or a silicide.", "A random 162 steps were searched again on PET-MAD alone, about three times as hard and from another seed. In rev-vdW-DF2 its top was over 0.1 eV lower (about 14% of a typical barrier) in 24, and that much higher in 11. Only 10 of the lower ones were converged saddles that lead to the products, and those were at most 0.5 eV lower.", "As a test of the program alone, VASP made r²SCAN+rVV10 single points on the same structures for 1099 steps of smaller fragments without spin. Its barriers differed from our DFT code's by a mean 0.004 eV (0.6% of their mean size), and by at most 0.03."], "outcome": "The top is a saddle that was converged on DFT's forces, with a negative curvature along its mode. DFT relaxations from its two sides gave the structures before and after it. Those could stop at 0.05 eV/Å, so either may be a shelf and no true minimum.", "top_above_the_reactants_eV": {"rev-vdW-DF2": 0.69, "r²SCAN+rVV10": 0.58, "optB88-vdW": 0.84, "RPBE": 0.78, "range": "0.26 eV, 36% of their mean size (0.26 eV without RPBE)"}, "reaction_energy_eV": {"rev-vdW-DF2": -0.08, "r²SCAN+rVV10": -0.18, "optB88-vdW": -0.08, "RPBE": 0.0, "range": "0.18 eV, of values near zero (0.10 eV without RPBE)", "signs": "too near zero to tell"}, "rates": {"about": "By transition-state theory, at kT/h over the highest in free energy of the top and the two sides, with no tunnelling, diffusion or count of equivalent paths. Where two fragments meet, a constant is per site, and is to be multiplied by both coverages. The adsorbate's atoms vibrate harmonically on a rigid slab, with imaginary modes and those under 50 cm⁻¹ raised to that, which understates the entropy of what is loosely bound.", "°C": [200, 300, 400], "forward": {"rev-vdW-DF2_zero_point_change_to_the_top_eV": -0.13, "rev-vdW-DF2_prefactor_over_the_top_at_300_°C_per_s": "6.5e+12", "log10_rate_constant_per_s": {"rev-vdW-DF2": [6.8, 7.9, 8.7], "r²SCAN+rVV10": [7.9, 8.8, 9.5], "optB88-vdW": [5.1, 6.5, 7.5], "RPBE": [5.8, 7.0, 8.0], "range": [2.8, 2.3, 2.0], "range_without_RPBE": [2.8, 2.3, 2.0]}}, "backward": {"rev-vdW-DF2_zero_point_change_to_the_top_eV": -0.02, "rev-vdW-DF2_prefactor_over_the_top_at_300_°C_per_s": "1.8e+13", "log10_rate_constant_per_s": {"rev-vdW-DF2": [5.2, 6.7, 7.7], "r²SCAN+rVV10": [5.3, 6.7, 7.7], "optB88-vdW": [3.5, 5.3, 6.5], "RPBE": [5.0, 6.5, 7.5], "range": [1.8, 1.4, 1.2], "range_without_RPBE": [1.8, 1.4, 1.2]}}}, "in_rev-vdW-DF2": {"apart": {"CH3CH2CH2*": "C to 1 Si", "CH3CHCH2*": "C to 1 Si (×2)", "H*": "H to 1 Co and 1 Si"}, "along_the_path": {"before": {"eV_against_the_top_on_the_structures_mesh": -0.68, "parting_C4–H6_Å": 1.1, "bonded": "C to 1 Si"}, "top": {"eV_against_the_top_on_the_structures_mesh": 0.0, "parting_C4–H6_Å": 1.56, "bonded": "C to 1 Co and 1 Si; C to 1 Co; H to 1 Co and 1 Si"}, "after": {"eV_against_the_top_on_the_structures_mesh": -0.13, "parting_C4–H6_Å": 2.18, "bonded": "C to 1 Co and 1 Si; C to 1 Co; H to 1 Co and 1 Si"}}, "at_the_top": {"bonds_to_the_slab_Å": {"C1–Co(s)": [2.08], "C1–Si(s)": [2.34], "C4–Co(s)": [2.09], "H6–Co(s)": [1.57], "H6–Si(s)": [1.91]}, "own_bonds_Å": {"C1–C4": 1.46, "C4–C7": 1.51}, "bader_charge_e": -0.31, "bader_charges_e": {"C1": -0.29, "C4": -0.08, "C7": 0.03}, "work_function_eV": {"clean": 5.09, "with_it": 4.44}, "d_band_centre_of_the_bonded_atoms_when_clean_eV": -1.17, "largest_move_of_a_slab_atom_Å": 0.27, "wavenumbers_cm-1": "724i 76 85 144 227 227 342 409 486 667 783 879 959 989 992 1084 1136 1176 1322 1363 1403 1430 1439 1739 2931 2934 2988 3000 3017 3042", "structure_Å": "C1 0.00 0.00 1.85; H2 -0.78 -0.76 1.87; H3 -0.35 0.97 2.23; C4 1.32 -0.37 2.36; H5 1.40 -1.43 2.66; H6 2.46 -0.53 1.31; C7 2.05 0.59 3.27; H8 1.97 1.62 2.91; H9 3.12 0.34 3.35; H10 1.61 0.54 4.28; Co(s) 1.33 -0.23 0.27; Si(s) -0.42 1.17 -0.13; Si(s) 3.31 -1.61 -0.01"}}, "run_times": ["a search for a fragment's poses with the learned potential PET-MAD (100 atoms): 701 s on 16 vCPUs (AMD EPYC).", "a search for a step's saddles with the learned potential PET-MAD (100 atoms): 891 s on 16 vCPUs (Intel Xeon).", "rev-vdW-DF2 search for a saddle and its ends in our DFT code, with the learned potential PET-MAD choosing the steps, 2 runs (100 atoms): 1,407 to 2,676 s each on 16 vCPUs (Intel Xeon).", "rev-vdW-DF2 relaxation of a slab in our DFT code (90 atoms): 25 s on 16 vCPUs (AMD EPYC).", "rev-vdW-DF2 single point on a slab in our DFT code, with a search for lower electronic states, 3 runs (90 to 100 atoms): 59 to 470 s each on 16 vCPUs (AMD EPYC, Intel Xeon).", "r²SCAN+rVV10 single point on a slab in our DFT code, with a search for lower electronic states, 2 runs (90 to 100 atoms): 132 to 332 s each on 16 vCPUs (AMD EPYC, Intel Xeon).", "optB88-vdW single point on a slab in our DFT code, with a search for lower electronic states, 2 runs (90 to 100 atoms): 84 to 154 s each on 16 vCPUs (Intel Xeon).", "RPBE single point on a slab in our DFT code, with a search for lower electronic states, 2 runs (90 to 100 atoms): 38 to 87 s each on 16 vCPUs (AMD EPYC, Intel Xeon).", "searches for saddles and their ends with a learned potential, and not DFT (100 atoms): 29 s on one shared H100.", "rev-vdW-DF2 force constants of an adsorbate by finite differences in our DFT code, 2 runs (100 atoms): 626 to 2,074 s each on 16 vCPUs (AMD EPYC, Intel Xeon)."]}